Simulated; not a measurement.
{"formula": "NdCr2Si2", "space_group": "I4/mmm", "property": "magnetic moments under pressure", "method": {"name": "r²SCAN, from cells of slightly less and more volume with the shape and atoms relaxed, at 0 K", "program": "our DFT code", "known_error": "In our tests of r²SCAN on three strongly magnetic metals, the net moment's fall with pressure was within 12% of the measured one in two of them, but three times too small in YFe₂, and in 29 crystals whose d ln m/d ln V was 1 or more, another meta-GGA found no magnetic order in half, and typically differed by a factor of two in the rest; none of those tests used our PAW files with 4f in the core."}, "notes": ["r²SCAN can give V, Cr or Mn moments that are too large, or that the real metal lacks, and may then make it far too soft. In one test, on ten metals in which a third or more of the atoms were of those elements and had at least 1 μB, three bulk moduli were 24 to 43% below the measured ones, and the rest within 18%.", "The remaining notes are on the crystal's structure and ground state.", "Nd is calculated as trivalent, with its 4f electrons held in the core, so their moment and levels are left out. Its PAW file is pslibrary's, regenerated with an added f projector that was set by agreement with VASP.", "r²SCAN can give a metal moments that are too large, or that the real one lacks, and can choose the wrong order.", "r²SCAN's large moments on Cr made several metals' volumes over 5% too large in our tests."], "structure": {"cell": {"a": 4.082, "c": 10.768}, "sites": [["Nd", "2a", 0, 0, 0], ["Cr", "4d", 0, 0.5, 0.25], ["Si", "4e", 0, 0, 0.3865]], "relaxed_in": "r²SCAN", "starting_structure": "a calculated one from the Materials Project"}, "values": {"log_moment_slope_with_log_volume": 0.88, "hydrostatic_bulk_modulus_GPa": 96.7}, "ground_state": {"method": "r²SCAN", "program": "our DFT code", "energy_above_hull_meV_per_atom": 0, "magnetic_order_without_4f_moments": "antiferromagnetic"}, "notes_on_the_results": {"notes": ["With 2% less and more volume (steps of 0.02 in ln V), and the shape and atoms relaxed, in the same magnetic order, the pressure changes by +2.01 and −1.85 GPa, which is a bulk modulus of 96.7 GPa. Each 1% of volume changes a by 0.36% and c by 0.28%.", "The integral of the spin density's size, which is 1.49 μB per atom, changes by −1.80% when squeezed and by +1.72% when stretched, so d ln m/d ln V is 0.88."]}, "run_times": {"this_property": ["Our DFT code, r²SCAN relaxation in a fixed cell, 5 runs (5 atoms, 972 k-points, spin-polarised): from 9 s to 15 s (both of those: 3 steps) on 16 vCPUs (AMD EPYC), summing to 60 s."]}}